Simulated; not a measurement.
{"formula": "RbSn2Cl5", "space_group": "I4/mcm", "property": "Mössbauer parameters", "of": {"nucleus": "119Sn"}, "method": {"name": "r²SCAN+rVV10", "program": "dft", "known_error": "In our tests its isomer shifts missed 27 measured ones by 0.12 mm/s on average, and its splittings were typically a quarter off, and too large for tin(II)."}, "notes": ["The parameters are for atoms at rest. Velocities are for the γ ray of 23.87 keV. The splitting has the sign of eQVzz, for the excited level's tabulated quadrupole moment Q of −132 mb (Stone, IAEA, INDC(NDS)-0833, 2021).", "The isomer shift is against CaSnO₃ or SnO₂, from the density at the nucleus by a straight line that is fitted to the measured shifts of 27 sites. How well it ranks similar crystals hasn't been tested.", "Spin–orbit coupling is left out, which can move the gradients at and beside Sn. In our tests it moved some heavy elements' by next to nothing, and Bi's in Bi₂Se₃ by over half.", "The remaining notes are on the crystal's structure and ground state.", "The gap of a halide in r²SCAN+rVV10 is typically 25 to 35% too narrow, by our tests."], "values": {"sites": {"Sn": {"isomer_shift_mm_per_s": 4.01, "quadrupole_splitting_mm_per_s": -1.29, "Vzz_1e21_V_per_m2": 14.3, "asymmetry": 0.76, "Vzz_axis": "at right angles to c"}}}, "structure": {"cell": {"a": 7.99, "c": 14.056}, "sites": [["Rb", "4a", 0, 0, 0.25], ["Sn", "8h", 0.1751, 0.6751, 0], ["Cl", "4c", 0, 0, 0], ["Cl", "16l", 0.1669, 0.6669, 0.3665]], "relaxed_in": "r²SCAN+rVV10", "starting_structure": "a calculated one from the Materials Cloud three-dimensional crystals database, as copied in the data set Massive Atomic Diversity"}, "ground_state": {"method": "r²SCAN+rVV10", "program": "dft", "energy_above_hull_meV_per_atom": 0, "magnetic_order": "none"}, "notes_on_the_results": {"notes": ["By Löwdin's projections, Sn's valence shell holds 1.91 s and 1.38 p electrons, of which the p orbital along the axis of Vzz holds 0.40 electrons, and the two across it 0.49 each on average. These counts move charge from anions to cations, so they compare only between sites with like neighbours, and to about 0.03 electron. In our tests an imbalance of under 0.2 electron followed the gradient poorly. In a few test crystals an s electron was worth about +3.6 mm/s of shift, and a p electron −0.4."]}, "run_times": {"this_property": ["r²SCAN+rVV10 single point with electric field gradients (16 atoms, 5×5×5 k-mesh): 28 s on 4 vCPUs (AMD EPYC).", "r²SCAN+rVV10 single point (16 atoms, 5×5×5 k-mesh): 30 s on 4 vCPUs (AMD EPYC).", "Together these used 3.9 vCPU-minutes."]}}